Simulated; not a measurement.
{"formula": "Fe4BiSb12", "space_group": "Im-3", "property": "Bader charges", "method": {"name": "r²SCAN, with Bader's analysis of the density", "program": "our DFT code", "known_error": "In our tests on over 100 crystals, our DFT code's and VASP's mean charges of an element differed by 0.01 e in the median, and by about 0.3 e at most, in perchlorates, where our DFT code's match a calculation with all the electrons."}, "notes": ["A Bader charge is not an oxidation state: in a salt it's usually smaller, and in an alloy it also counts how the atoms share the space.", "Our own script averages the atoms' charges, and gives any maximum of the density on a bond between two like atoms of a non-metal or metalloid to those atoms.", "Electrons between the atoms, as in an electride, count as an atom's unless the density has a maximum there.", "The values leave out spin–orbit coupling.", "The remaining notes are on the crystal's structure and ground state.", "r²SCAN puts the magnetic metals Cr, Fe and Co too low in energy beside many of their compounds, so one that has been made can seem unstable, most of all where that element is among its competing phases.", "r²SCAN can give a metal moments that are too large, or that the real one lacks, and can choose the wrong order."], "structure": {"cell": {"a": 9.286}, "sites": [["Fe", "8c", 0.25, 0.25, 0.25], ["Bi", "2a", 0, 0, 0], ["Sb", "24g", 0, 0.157, 0.3362]], "relaxed_in": "r²SCAN", "starting_structure": "a calculated one from the Alexandria database"}, "values": {"mean_charges_e": {"Fe": 0.12, "Bi": 0.29, "Sb": -0.06}, "mean_basin_volumes_Å3": {"Fe": 13.6, "Bi": 27.9, "Sb": 26.5}}, "ground_state": {"method": "r²SCAN", "program": "our DFT code", "energy_above_hull_meV_per_atom": 100, "magnetic_order": "antiferromagnetic"}, "run_times": {"this_property": ["Our DFT code, r²SCAN single point with Bader charges (34 atoms, 108 k-points, spin-polarised): 89 s on 16 vCPUs (Intel Xeon)."]}}